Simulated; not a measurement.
{"formula": "K3YF6", "space_group": "P2_1/c", "property": "relaxed structure and ground state", "method": {"name": "revPBE", "program": "dft", "in_general": "The crystal is relaxed with density functional theory in a plane-wave PAW code, using revPBE, a GGA functional, with spin. DFT starts from a learned potential's guess (PET-MAD or PET-OMat) where that lies near the starting structure, and from the starting structure too where the guess goes far. A few collinear magnetic orders are tried wherever a moment survives, and the relaxation keeps the starting symmetry unless such an order lowers it. All this is at 0 K, for perfectly ordered crystals, without zero-point energy, spin–orbit coupling, a Hubbard U or long-range dispersion forces."}, "values": {"volume_Å3_per_atom": 20.81, "density_g_per_cm3": 2.55, "formation_energy_eV_per_atom": -3.255, "band_gap_eV": 6.49, "least_direct_gap_eV": 6.54, "magnetic_order": "none"}, "structure": {"cell": {"a": 6.54, "b": 6.761, "c": 11.419, "beta": 124.47}, "sites": [["K", "2a", 0, 0, 0], ["K", "4e", 0.2289, 0.0454, 0.7424], ["Y", "2d", 0.5, 0, 0.5], ["F", "4e", 0.1785, 0.1749, 0.454], ["F", "4e", 0.2601, 0.7346, 0.4266], ["F", "4e", 0.3926, 0.0617, 0.2819]], "relaxed_in": "revPBE", "starting_structure": "a calculated one from the Materials Project", "before_relaxation": {"space_group": "P2_1/c", "cell": {"a": 6.282, "b": 6.567, "c": 10.779, "beta": 124.17}, "sites": [["K", "2a", 0, 0, 0], ["K", "4e", 0.2237, 0.0563, 0.7431], ["Y", "2d", 0.5, 0, 0.5], ["F", "4e", 0.1695, 0.1776, 0.4501], ["F", "4e", 0.252, 0.7318, 0.4235], ["F", "4e", 0.3944, 0.0634, 0.2741]]}}, "notes_on_the_results": {"notes": ["Relaxed K₃YF₆: space group P2_1/c, 20 atoms in the primitive cell, 20.81 Å³ per atom, 2.55 g/cm³", "Neighbours: K1 has 6 F (2 at 2.68, 2 at 2.78 and 2 at 2.79 Å) [KF₆ octahedron, angles 83 to 97°]. K2 has 7 F at 2.74 to 3.24 Å [1 more F at 3.58 Å]. Y has 6 F (2 at 2.20 and 4 at 2.21 Å) [YF₆ octahedron]. F1 has 1 Y at 2.20 Å and 4 K (2 at 2.68 to 2.75 and 2 at 3.23 to 3.24 Å). F2 has 1 Y at 2.21 Å and 3 K (1 at 2.75, 1 at 2.78 and 1 at 3.03 Å). F3 has 1 Y at 2.21 Å and 3 K (1 at 2.74, 1 at 2.79 and 1 at 2.80 Å). The shortest K–K distance is 3.83 Å and K–Y 3.92 Å.", "Formation energy: −3.255 eV per atom, from bcc K (space group Im-3m), hcp Y (space group P6_3/mmc) and F₂ molecules.", "Magnetism: no moments survive from a start with parallel spins.", "Band gap (revPBE): 6.49 eV, indirect, from the zone-boundary point k = (0.5, 0, 0) to Γ. The least direct gap is 6.54 eV, at Γ. Here k is in the reciprocal axes of the conventional cell."]}, "run_times": {"this_calculation": ["revPBE single point, 2 runs (20 atoms): 9 s (24 k-points, spin-polarised) and 13 s (96 k-points) on 4 vCPUs (AMD EPYC).", "revPBE relaxation (20 atoms, 24 k-points, 6 steps): 11 s on 4 vCPUs (AMD EPYC).", "revPBE single point with band energies (20 atoms, 24 k-points, bands at 81 k-points): 7 s on 16 vCPUs (AMD EPYC).", "revPBE single point with band energies (20 atoms, 24 k-points, bands at 26 k-points): 11 s on 4 vCPUs (AMD EPYC).", "Together these used 4.8 vCPU-minutes."]}}